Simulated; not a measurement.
{"formula": "LaMnAl4", "space_group": "Pmma", "property": "relaxed structure and formation energy", "method": {"name": "r²SCAN", "program": "dft", "known_error": "On magnetic metals in our tests, it missed measured formation enthalpies by 0.08 eV per atom and volumes by 2% on average. Its competing phases and elements may have used any of our builds. Put on one zero, their energies agreed within 0.13 meV per atom in nine of ten, but about one magnetic run in fifty ended in another state."}, "notes": ["A learned potential took the relaxation's first steps, and DFT finished it. No distortion of lower symmetry was looked for, except any that an order of spins or orbitals brings, so the crystal may be unstable against one.", "The hull is built from a list of measured and predicted phases of these elements, in the same method. Most of those were relaxed by a learned potential and then loosely by DFT, which in a few left the potential's cell as it was.", "In our tests the cohesive energies of 22 transition metals missed by 0.4 eV per atom on average, and a compound carries its elements' errors in proportion.", "The states at the Fermi level are averaged over about 0.1 eV.", "A label such as Al1 counts that element's sites, in the structure's order.", "The formation energy is relative to double hcp La, antiferromagnetic δ-Mn (lower in r²SCAN than its usual form) and fcc Al.", "Our list of phases has no other structure of this formula, so none was compared.", "r²SCAN can give a metal moments that are too large, or that the real one lacks, and can choose the wrong order."], "structure": {"cell": {"a": 7.817, "b": 4.123, "c": 7.034}, "sites": [["La", "2e", 0.25, 0, 0.3811], ["Mn", "2e", 0.25, 0, 0.8015], ["Al", "2a", 0, 0, 0], ["Al", "2f", 0.25, 0.5, 0.0401], ["Al", "4j", 0.0639, 0.5, 0.7041]], "relaxed_in": "r²SCAN", "before_relaxation": {"source": "a calculated one from the Alexandria database", "space_group": "Pmma", "cell": {"a": 7.792, "b": 4.12, "c": 7.048}, "sites": [["La", "2e", 0.25, 0, 0.3791], ["Mn", "2e", 0.25, 0, 0.805], ["Al", "2a", 0, 0, 0], ["Al", "2f", 0.25, 0.5, 0.0389], ["Al", "4j", 0.0675, 0.5, 0.7025]]}}, "values": {"formation_energy_eV_per_atom": -0.366, "energy_above_hull_meV_per_atom": 63, "cohesive_energy_eV_per_atom": 3.95, "band_gap_eV": 0.0, "states_at_fermi_level_per_eV_per_atom": 0.28, "unenhanced_sommerfeld_coefficient_mJ_per_K2_per_mol_of_atoms": 0.65, "density_g_per_cm3": 4.42, "volume_Å3_per_atom": 18.89, "magnetic_order": "antiferromagnetic", "kind_of_order_is_decided_in_this_method": true, "net_moment_μB_per_formula_unit": 0.0, "dimensions_of_bonding": 3, "is_polar": false, "nearest_neighbours_Å": {"Mn–Al": 2.4, "La–Mn": 2.96}, "neighbours": {"La": "1 Mn at 2.96 Å and 12 Al at 3.16 to 3.40 Å", "Mn": "8 Al (2 at 2.40, 4 at 2.61 and 2 at 2.66 Å) and 1 La at 2.96 Å", "Al1": "2 Mn at 2.40 Å (180° apart), 8 Al (4 at 2.85 and 4 at 2.97 Å) and 2 La at 3.32 Å [cuboctahedron]", "Al2": "2 Mn at 2.66 Å, 8 Al (2 at 2.78, 4 at 2.85 and 2 at 3.04 Å) and 2 La at 3.16 Å [distorted cuboctahedron]", "Al3": "2 Mn at 2.61 Å, 6 Al at 2.78 to 3.04 Å and 4 La (2 at 3.26 and 2 at 3.40 Å)"}, "lowest_mixture_of_other_formulas": [{"formula": "LaAl3", "space_group": "P6_3/mmc", "share_of_atoms": 0.667, "formation_energy_eV_per_atom": -0.481, "structure_is_from": "the Materials Project"}, {"formula": "MnAl", "space_group": "P4/mmm", "share_of_atoms": 0.333, "formation_energy_eV_per_atom": -0.324, "structure_is_from": "the Materials Project"}], "energy_above_that_mixture_meV_per_atom": 63}, "notes_on_the_results": {"notes": ["The relaxed crystal is itself among the listed phases, one built by analogy with a form of LaCoAl₄.", "Its electrons could fill whole bands, but these overlap the next by at least 0.74 eV."]}, "run_times": {"relaxation_and_ground_state": ["The learned potential PET-OMat, first guess at the structure, which DFT may not use (12 atoms): 10 s on 4 vCPUs (AMD EPYC).", "r²SCAN single point, 2 runs (12 atoms): 11 s (224 k-points, light settings) and 18 s (54 k-points, spin-polarised) on 4 vCPUs (AMD EPYC).", "r²SCAN single point, 24 runs (spin-polarised): from 5 s (12 atoms, 224 k-points, light settings) to 18 s (12 atoms, 400 k-points) on 16 vCPUs, summing to 4.7 min.", "r²SCAN relaxation, 2 runs (12 atoms, 168 k-points, spin-polarised): 12 s (6 steps) and 21 s (5 steps) on 16 vCPUs (AMD EPYC).", "r²SCAN single point with band energies (12 atoms, 400 k-points, bands at 198 k-points, spin-polarised): 27 s on 16 vCPUs (AMD EPYC).", "Together these used 94 vCPU-minutes."]}}